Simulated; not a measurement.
{"formula": "NbMoNi14", "space_group": "P4/mmm", "property": "electric field gradients and quadrupole couplings", "method": {"name": "r²SCAN", "program": "our DFT code", "known_error": "In our tests on 74 crystals, none a known magnet or with a U, 83 quadrupole couplings lay typically 10% from the measured ones, but small ones can be far off, and in four salts with nearly degenerate d orbitals Fe's Mössbauer splittings were mostly 1.6 to 3 times too large."}, "notes": ["The gradients are for atoms at rest. Vzz is the tensor's principal value of largest size. A coupling is the size of eQVzz/h, for the isotope's tabulated quadrupole moment Q (Stone, IAEA, INDC(NDS)-0833, 2021). A site's number counts its element's sites in the structure's order.", "The gradients are those of the magnetic state, whose order, uneven filling of the orbitals or slight distortion can give a site a gradient or an asymmetry that the structure's symmetry forbids. Where it makes a site's atoms differ, the largest is given. An NQR line leaves out the hyperfine field of that order, which would split it.", "The remaining notes are on the crystal's structure and ground state.", "r²SCAN can give a metal moments that are too large, or that the real one lacks, and can choose the wrong order."], "caution": "Some of these results are doubtful; see the notes after them.", "values": {"sites": {"Nb": {"Vzz_1e21_V_per_m2": -0.65, "asymmetry": 0.0, "Vzz_axis": "along c", "isotope": "93Nb", "quadrupole_coupling_size_MHz": 5.04, "highest_NQR_line_MHz": 0.84}, "Mo": {"Vzz_1e21_V_per_m2": 1.57, "asymmetry": 0.0, "isotope": "95Mo", "quadrupole_coupling_size_MHz": 0.833, "highest_NQR_line_MHz": 0.25}, "Ni1": {"Vzz_1e21_V_per_m2": -5.43, "asymmetry": 0.0, "isotope": "61Ni", "quadrupole_coupling_size_MHz": 21.3, "highest_NQR_line_MHz": 10.6}, "Ni2": {"Vzz_1e21_V_per_m2": -5.72, "asymmetry": 0.0, "isotope": "61Ni", "quadrupole_coupling_size_MHz": 22.4, "highest_NQR_line_MHz": 11.2}, "Ni3": {"Vzz_1e21_V_per_m2": -1.14, "asymmetry": 0.5, "isotope": "61Ni", "quadrupole_coupling_size_MHz": 4.45, "highest_NQR_line_MHz": 2.32}, "Ni4": {"Vzz_1e21_V_per_m2": -3.85, "asymmetry": 0.47, "isotope": "61Ni", "quadrupole_coupling_size_MHz": 15.1, "highest_NQR_line_MHz": 7.82}, "Ni5": {"Vzz_1e21_V_per_m2": 1.23, "asymmetry": 0.55, "isotope": "61Ni", "quadrupole_coupling_size_MHz": 4.82, "highest_NQR_line_MHz": 2.53}}}, "structure": {"cell": {"a": 5.051, "c": 6.997}, "sites": [["Nb", "1a", 0, 0, 0], ["Mo", "1c", 0.5, 0.5, 0], ["Ni", "1b", 0, 0, 0.5], ["Ni", "1d", 0.5, 0.5, 0.5], ["Ni", "2e", 0, 0.5, 0.5], ["Ni", "2f", 0, 0.5, 0], ["Ni", "8r", 0.252, 0.252, 0.2563]], "relaxed_in": "r²SCAN", "starting_structure": "a calculated one from the Alexandria database"}, "ground_state": {"method": "r²SCAN", "program": "our DFT code", "energy_above_hull_meV_per_atom": 43, "magnetic_order": "ferromagnetic", "kind_of_order_is_decided_in_this_method": false}, "notes_on_the_results": {"notes": ["By Löwdin's projections, Nb's d orbitals hold 4.48 electrons, and dxy + dx²−y² − (dxz + dyz)/2 − dz² is −0.02, with z along the axis of Vzz. These counts move charge from anions to cations, so they compare only between sites with like neighbours, and to about 0.03 electron. A positive imbalance makes Vzz more positive, but uneven p orbitals, which aren't counted, often outweigh it.", "The gradient at Ni1, Ni2, Ni3, Ni4 and Ni5 is less sure than the known error says. In our repeats of gradients over 0.3 × 10²¹ V/m² that passed our other checks, our DFT code's and VASP's sizes differed by over a quarter at 17 of 48 sites of Ni and 12 of 44 of Ir, against 4% of all others.", "At Mo, Ni1, Ni2, Ni3, Ni4 and Ni5, a coarser mesh of k-points may change the gradient by up to a quarter, or by 0.04 × 10²¹ V/m² where it is small.", "The remaining notes are on the crystal's structure and ground state.", "The magnetic order is undecided, since the lowest states are too close to rank with confidence."]}, "run_times": {"this_property": ["Our DFT code, r²SCAN single point with electric field gradients, 2 runs (16 atoms, spin-polarised): 48 s (490 k-points) and 2.6 min (1,134 k-points) on 16 vCPUs (AMD EPYC).", "Our DFT code, r²SCAN single point (16 atoms, 1,200 k-points, spin-polarised): 4.4 min on 16 vCPUs (Intel Xeon).", "Together these used 2.1 vCPU-hours."]}}